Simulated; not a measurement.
{"formula": "CsBeBr3", "space_group": "C2/m", "property": "spin–orbit splittings at the band edges", "method": {"name": "r²SCAN with spin–orbit coupling", "program": "dft", "known_error": "In our tests on 11 semiconductors with no atom heavier than tellurium, r²SCAN's split-off energies were typically 5% under the measured ones (in Carrier and Wei, arXiv:cond-mat/0403409), while its gaps are usually too narrow, and its spin splittings have had only one test against measurement (Sakano et al., arXiv:1205.3005)."}, "notes": ["The bands, and so the gap, were made self-consistent with spin–orbit coupling, with no atom moved.", "The crystal has an inversion, which with time reversal keeps every level twofold, so no band's spins are split.", "Coordinates of k are in the reciprocal axes of the conventional cell.", "The remaining notes are on the crystal's structure and ground state.", "The gap of a halide in r²SCAN+rVV10 is typically 25 to 35% too narrow, by our tests."], "values": {"r²SCAN_gap_without_the_coupling_eV": 5.68, "r²SCAN_gap_with_the_coupling_eV": 5.61, "valence_top_at": "near k = (0.25, 0, 0.21)", "conduction_bottom_at": "Γ", "valence_spin_splitting_meV": 0, "valence_spin_splitting_coefficient_α_eV_Å": 0, "conduction_spin_splitting_meV": 0, "conduction_spin_splitting_coefficient_α_eV_Å": 0}, "structure": {"cell": {"a": 11.577, "b": 9.503, "c": 5.777, "beta": 90.73}, "sites": [["Cs", "4i", 0.1735, 0, 0.7247], ["Be", "4g", 0, 0.3457, 0], ["Br", "4i", 0.3961, 0, 0.2051], ["Br", "8j", 0.1076, 0.2205, 0.2238]], "relaxed_in": "r²SCAN+rVV10", "starting_structure": "a guess, made by putting other elements into another crystal's structure, and relaxing or resizing it with learned potentials"}, "ground_state": {"method": "r²SCAN+rVV10", "program": "dft", "energy_above_hull_meV_per_atom": 0, "magnetic_order": "none"}, "notes_on_the_results": {"notes": ["Without the coupling, neither edge is a threefold level that lies clear of the other bands, so no split-off energy is given."]}, "run_times": {"this_property": ["r²SCAN single point, 2 runs (10 atoms): 7 s (30 k-points) and 15 s (120 k-points) on 4 vCPUs.", "r²SCAN single point with band energies (10 atoms, 30 k-points, bands at 76 k-points): 5 s on 16 vCPUs (AMD EPYC).", "r²SCAN single point with band energies, 2 runs (10 atoms, 30 k-points): 7 s (bands at 15 k-points) and 11 s (bands at 39 k-points) on 4 vCPUs (AMD EPYC).", "r²SCAN+SOC single point with band energies (10 atoms, 30 k-points, with a search for the band edges over many further k-points): 9 s on 16 vCPUs (AMD EPYC).", "Together these used 6.4 vCPU-minutes."]}}